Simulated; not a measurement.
{"formula": "Sr3Pd2Au2Sn4", "space_group": "Immm", "property": "optical response and colour of a metal", "method": {"name": "r²SCAN", "program": "dft", "known_error": "In our tests on 21 metals, its reflectance near 633 nm missed the measured one by 4 percentage points in the median, but by 19 to 28 in copper, TiN and AuAl₂, and in an earlier test by 38 in VN."}, "notes": ["The spectrum is that of independent particles, without local fields or spin–orbit coupling. The free electrons' damping isn't calculated, but taken as 0.1 eV. The transitions between bands are smeared by 0.1 eV, and their lifetimes, which would smooth peaks and dips, are left out.", "A reflectance is a flat surface's at normal incidence, and the colour is that of its mirror reflection in daylight. They and ε are means over polarisations. The film is free-standing and has that mean ε, and the sunlight is AM1.5G. The sphere is far smaller than the wavelength, and a value for a range is a mean over photon energy. The dip is the lowest clear local minimum from 390 to 750 nm, and its place is only rough.", "The lowest plasmon is taken as the first energy at which ε₁ rises through zero with an ε₂ under 2, or under 5 if that zero is sharp. The strongest peak of energy loss can lie far higher. Over 8 eV ε₁ often grazes zero, so the plasmon can be many eV wide, and another zero could have counted. Its energy hasn't been tested against measurement."], "structure": {"cell": {"a": 4.671, "b": 4.743, "c": 26.457}, "sites": [["Sr", "2a", 0, 0, 0], ["Sr", "4j", 0.5, 0, 0.3481], ["Pd", "4i", 0, 0, 0.2498], ["Au", "4j", 0.5, 0, 0.1007], ["Sn", "4i", 0, 0, 0.4469], ["Sn", "4j", 0.5, 0, 0.2032]], "relaxed_in": "r²SCAN", "starting_structure": "a calculated one from the Open Quantum Materials Database"}, "values": {"unscreened_plasma_energy_of_free_electrons_eV": 3.71, "least_unscreened_plasma_energy_over_polarisations_eV": 2.35, "polarisation_of_plasmon_and_onset": "along a", "lowest_plasmon_eV": 11.54, "interband_onset_eV": null, "reflectance_percent": {"450 nm": 42, "550 nm": 48, "633 nm": 51, "650 nm": 52}, "permittivity_at_633_nm": {"ε1": -5.4, "ε2": 8.9}, "dip_in_reflectance": {"wavelength_nm": 390, "reflectance_percent": 31}, "interband_ε2": {"0.5 eV": 31, "0.75 eV": 27, "1 eV": 27, "1.25 eV": 32, "1.5 eV": 18, "2 eV": 8.3, "3 eV": 6.5, "5 eV": 5.6}, "plasmonic_quality_−ε1/ε2_at_633_nm": 0.6, "colour_CIELAB": {"L*": 75, "a*": -1, "b*": 8, "C*": 8}, "sunlight_absorbed_by_an_opaque_piece_percent": 44, "daylight_through_a_10_nm_film_percent": 47, "width_of_hyperbolic_range_eV": 0.0, "absorption_of_a_small_sphere_in_water_um2_per_um3": {"400 to 700 nm": 26, "700 to 1350 nm": 9.5}, "mean_interband_ε2_from_800_to_2500_nm": 27}, "ground_state": {"method": "r²SCAN", "program": "dft", "energy_above_hull_meV_per_atom": 33, "magnetic_order": "none"}, "notes_on_the_results": {"notes": ["The free electrons' plasma energy is 3.71 eV (4.3 along a, 4.2 along b and 2.3 along c). The plasmon is given for light polarised along a, where the crystal conducts best. That polarisation's ε₁ first rises through zero at 1.66 eV, but with an ε₂ of 4.5 that is too damped to count as a plasmon. With such a loss a zero counts only if its width is under a fifth of its energy, and this one's width is 0.78 eV. The lowest zero that is sharp, or has little loss, is the plasmon at 11.54 eV.", "For light polarised along a, the ε₂ of the transitions between bands is already over 1 at 0.3 eV, the lowest energy that is looked at, so no onset is given. A clear window, in which it stays under 1 just above the plasmon, is looked for only where the plasmon lies under 5 eV.", "At 633 nm, by axis, ε is 3.2 + 4.7i along a, −3.7 + 12i along b and −16 + 9.7i along c. Depending on the polarisation, it reflects 23% along a, 53% along b and 78% along c, a contrast of 56 points by the unrounded values.", "Between 0.5 and 5 eV, a small sphere of it in water absorbs with its most prominent peak at 2.85 eV, where its cross-section for each volume is 39 μm² per μm³ and ε is −1.7 + 4.3i for the polarisation that absorbs most. By 5 eV that cross-section has risen further, to 82. The sphere's plasmon needs ε₁ near −3.5 and a small ε₂.", "From 3.45 eV to 5.83 eV, ε₁ is negative for one polarisation and positive for another, and that is the widest of several such stretches. But to count as hyperbolic it has to be larger in size than ε₂ in both, and no such range is 0.05 eV wide. Within that stretch it comes nearest at 4.00 eV, where ε is 2.7 + 6.3i along a, −2.3 + 7.1i along b and 2.3 + 7.5i along c."]}, "run_times": {"this_property": ["r²SCAN single point with independent-particle optics (11 atoms, 200 k-points, 189 bands, k·p interpolation between the k-points): 2.8 min on 4 vCPUs (Intel Xeon)."]}}